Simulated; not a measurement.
{"formula": "Ti5Co6Zn", "space_group": "Immm", "property": "electric field gradients and quadrupole couplings", "method": {"name": "r²SCAN", "program": "dft", "known_error": "In our tests on 74 crystals, none a known magnet or with a U, 83 quadrupole couplings lay typically 10% from the measured ones, but small ones can be far off, and in four salts with nearly degenerate d orbitals Fe's Mössbauer splittings were mostly 1.6 to 3 times too large."}, "notes": ["The gradients are for atoms at rest. Vzz is the tensor's principal value of largest size. A coupling is the size of eQVzz/h, for the isotope's tabulated quadrupole moment Q (Stone, IAEA, INDC(NDS)-0833, 2021). A site's number counts its element's sites in the structure's order.", "The gradients are those of the magnetic state, whose order, uneven filling of the orbitals or slight distortion can give a site a gradient or an asymmetry that the structure's symmetry forbids. Where it makes a site's atoms differ, the largest is given. An NQR line leaves out the hyperfine field of that order, which would split it.", "The remaining notes are on the crystal's structure and ground state.", "r²SCAN puts the magnetic metals Cr, Fe and Co too low in energy beside many of their compounds, so one that has been made can seem unstable, most of all where that element is among its competing phases.", "r²SCAN can give a metal moments that are too large, or that the real one lacks, and can choose the wrong order."], "caution": "Some of these results are doubtful; see the notes after them.", "structure": {"cell": {"a": 4.18, "b": 5.931, "c": 12.545}, "sites": [["Ti", "2a", 0, 0, 0], ["Ti", "4i", 0, 0, 0.341], ["Ti", "4j", 0.5, 0, 0.1684], ["Co", "4h", 0, 0.2621, 0.5], ["Co", "8l", 0, 0.2443, 0.1706], ["Zn", "2d", 0.5, 0, 0.5]], "relaxed_in": "r²SCAN", "starting_structure": "a calculated one from the Alexandria database"}, "values": {"sites": {"Ti1": {"Vzz_1e21_V_per_m2": -2.34, "asymmetry": 0.96, "isotope": "49Ti", "quadrupole_coupling_size_MHz": 14.0, "highest_NQR_line_MHz": 2.7}, "Ti2": {"Vzz_1e21_V_per_m2": 1.04, "asymmetry": 0.76, "isotope": "49Ti", "quadrupole_coupling_size_MHz": 6.23, "highest_NQR_line_MHz": 1.25}, "Ti3": {"Vzz_1e21_V_per_m2": 0.13, "asymmetry": 0.14, "isotope": "49Ti", "quadrupole_coupling_size_MHz": 0.777, "highest_NQR_line_MHz": 0.166}, "Co1": {"Vzz_1e21_V_per_m2": 2.18, "asymmetry": 0.27, "Vzz_axis": "along c", "isotope": "59Co", "quadrupole_coupling_size_MHz": 22.2, "highest_NQR_line_MHz": 4.71}, "Co2": {"Vzz_1e21_V_per_m2": -0.8, "asymmetry": 0.51, "Vzz_axis": "towards a neighbouring Ti", "isotope": "59Co", "quadrupole_coupling_size_MHz": 8.16, "highest_NQR_line_MHz": 1.7}, "Zn": {"Vzz_1e21_V_per_m2": -0.72, "asymmetry": 0.42, "isotope": "67Zn", "quadrupole_coupling_size_MHz": 2.12, "highest_NQR_line_MHz": 0.618}}}, "ground_state": {"method": "r²SCAN", "program": "dft", "energy_above_hull_meV_per_atom": 2, "magnetic_order": "ferromagnetic"}, "notes_on_the_results": {"notes": ["By Löwdin's projections, Co1's d orbitals hold 7.88 electrons, and dxy + dx²−y² − (dxz + dyz)/2 − dz² is +0.07, with z along the axis of Vzz; Co2's d orbitals hold 7.84 electrons, and dxy + dx²−y² − (dxz + dyz)/2 − dz² is −0.04, with z along the axis of Vzz. These counts move charge from anions to cations, so they compare only between sites with like neighbours, and to about 0.03 electron. A positive imbalance makes Vzz more positive, but uneven p orbitals, which aren't counted, often outweigh it.", "At Ti1, Ti2, Ti3 and Zn, a coarser mesh of k-points may change the gradient by up to a quarter, or by 0.04 × 10²¹ V/m² where it is small.", "Where the asymmetry is near 1, Vzz's sign and axis say little."]}, "run_times": {"this_property": ["r²SCAN single point with electric field gradients, 2 runs (12 atoms, spin-polarised): 23 s (560 k-points) and 65 s (1,125 k-points) on 16 vCPUs (AMD EPYC).", "r²SCAN single point (12 atoms, 560 k-points, spin-polarised): 45 s on 16 vCPUs (AMD EPYC).", "Together these used 35 vCPU-minutes."]}}